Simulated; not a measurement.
{"formula": "GaNbO4", "space_group": "I4_1md", "property": "effective masses", "method": {"name": "r²SCAN without spin–orbit coupling or phonons, as the bare bands' conductivity masses, averaged over each edge's carriers at 300 K", "program": "The DFT code and BoltzTraP2 26.3.1", "known_error": "In our tests against HSE06 with spin–orbit coupling, r²SCAN's mean masses were 8% off for the electrons of 12 semiconductors and 13% off for the holes of nine, which were mostly too light."}, "notes": ["A carrier's mass is the harmonic mean over directions.", "The distance to the next band is the least at one k-point, among the states within 0.1 eV of the edge.", "The remaining notes are on the crystal's structure and ground state.", "The gap in r²SCAN is typically 20 to 30% too narrow, by our tests."], "values": {"electron_mass_mₑ": 1.2, "electron_masses_by_direction_mₑ": {"in the ab plane": 1.9, "along c": 0.68}, "electron_density_of_states_mass_mₑ": 1.3, "effective_density_of_conduction_states_at_300_K_per_cm3": 3.9e+19, "conduction_bottom_at": "Γ", "distance_to_the_next_conduction_band_eV": 0.69, "hole_mass_mₑ": 1.9, "hole_masses_by_direction_mₑ": {"in the ab plane": 1.8, "along c": 2.2}, "hole_density_of_states_mass_mₑ": 1.9, "effective_density_of_valence_states_at_300_K_per_cm3": 6.5e+19, "valence_top_at": "Γ", "distance_to_the_next_valence_band_eV": 0.63}, "structure": {"cell": {"a": 6.566, "c": 6.049}, "sites": [["Ga", "4a", 0, 0, 0], ["Nb", "4a", 0, 0, 0.4901], ["O", "8b", 0, 0.1956, 0.7546], ["O", "8b", 0, 0.2006, 0.2592]], "relaxed_in": "r²SCAN", "starting_structure": "a calculated one from the Alexandria database"}, "ground_state": {"method": "r²SCAN", "program": "dft", "energy_above_hull_meV_per_atom": 52, "magnetic_order": "none"}, "notes_on_the_results": {"notes": ["The remaining notes are on the crystal's structure and ground state.", "The crystal lies 52 meV per atom above another structure of this formula, one from the Materials Project in space group C2/m."]}, "run_times": {"this_property": ["r²SCAN single point with band energies, 3 runs (12 atoms, 4×4×4 k-mesh): from 10 s (bands at 59 k-points) to 16 s (bands at 103 k-points) on 4 vCPUs (AMD EPYC), summing to 36 s.", "r²SCAN single point with band energies, 2 runs (12 atoms, 4×4×4 k-mesh, bands at 320 k-points): 11 to 12 s each on 16 vCPUs (AMD EPYC).", "BoltzTraP2, band interpolation and Boltzmann transport (12 atoms, 2 bands, 190 irreducible k-points): 4 s on 4 vCPUs (AMD EPYC).", "Together these used 8.8 vCPU-minutes."]}}